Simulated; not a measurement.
{"formula": "V10Si6B", "space_group": "P-31m", "property": "optical response and colour of a metal", "method": {"name": "r²SCAN", "program": "dft", "known_error": "In our tests on 21 metals, its reflectance near 633 nm missed the measured one by 4 percentage points in the median, but by 19 to 28 in copper, TiN and AuAl₂, and in an earlier test by 38 in VN."}, "notes": ["The spectrum is that of independent particles, without local fields or spin–orbit coupling. The free electrons' damping isn't calculated, but taken as 0.1 eV. The transitions between bands are smeared by 0.1 eV, and their lifetimes, which would smooth peaks and dips, are left out.", "A reflectance is a flat surface's at normal incidence, and the colour is that of its mirror reflection in daylight. They and ε are means over polarisations. The film is free-standing and has that mean ε, and the sunlight is AM1.5G. The sphere is far smaller than the wavelength, and a value for a range is a mean over photon energy.", "The lowest plasmon is taken as the first energy at which ε₁ rises through zero with an ε₂ under 2, or under 5 if that zero is sharp. The strongest peak of energy loss can lie far higher. Over 8 eV ε₁ often grazes zero, so the plasmon can be many eV wide, and another zero could have counted. Its energy hasn't been tested against measurement."], "structure": {"cell": {"a": 7.111, "c": 4.818}, "sites": [["V", "2c", "1/3", "2/3", 0], ["V", "2d", "1/3", "2/3", 0.5], ["V", "6k", 0.2439, 0, 0.2536], ["Si", "6k", 0.3984, 0, 0.747], ["B", "1a", 0, 0, 0]], "relaxed_in": "r²SCAN", "starting_structure": "a calculated one from the Materials Project"}, "values": {"unscreened_plasma_energy_of_free_electrons_eV": 2.72, "least_unscreened_plasma_energy_over_polarisations_eV": 2.67, "polarisation_of_plasmon_and_onset": "none, as they are those of the mean ε", "lowest_plasmon_eV": 20.68, "interband_onset_eV": null, "reflectance_percent": {"450 nm": 50, "550 nm": 52, "633 nm": 53, "650 nm": 53}, "permittivity_at_633_nm": {"ε1": 2.2, "ε2": 22}, "interband_ε2": {"0.5 eV": 82, "0.75 eV": 58, "1 eV": 36, "1.25 eV": 34, "1.5 eV": 29, "2 eV": 21, "3 eV": 13, "5 eV": 8.7}, "colour_CIELAB": {"L*": 77, "a*": 0, "b*": 3, "C*": 3}, "sunlight_absorbed_by_an_opaque_piece_percent": 43, "daylight_through_a_10_nm_film_percent": 22, "width_of_hyperbolic_range_eV": 0.0, "absorption_of_a_small_sphere_in_water_um2_per_um3": {"400 to 700 nm": 14, "700 to 1350 nm": 5.0}, "mean_interband_ε2_from_800_to_2500_nm": 45}, "ground_state": {"method": "r²SCAN", "program": "dft", "energy_above_hull_meV_per_atom": 0, "magnetic_order": "none"}, "notes_on_the_results": {"notes": ["The mean ε₁ first rises through zero at 1.10 eV, but with an ε₂ of 33 that is too damped to count as a plasmon. The lowest zero that is sharp, or has little loss, is the plasmon at 20.68 eV.", "The mean ε₂ of the transitions between bands is already over 1 at 0.3 eV, the lowest energy that is looked at, so no onset is given. A clear window, in which it stays under 1 just above the plasmon, is looked for only where the plasmon lies under 5 eV.", "At 633 nm, depending on the polarisation, it reflects 54% across c and 51% along c, a contrast of 3 points.", "The absorption of a small sphere of it in water has no strong, clear peak between 0.5 and 5 eV, but rises to 49 μm² per μm³ by 5 eV. The sphere's plasmon needs ε₁ near −3.5 and a small ε₂.", "From 2.32 eV to 2.87 eV, ε₁ is negative for one polarisation and positive for another, and that is the widest of several such stretches. But to count as hyperbolic it has to be larger in size than ε₂ in both, and no such range is 0.05 eV wide. Within that stretch it comes nearest at 2.68 eV, where ε is 1.6 + 16i across c and −2.2 + 16i along c."]}, "run_times": {"this_property": ["r²SCAN single point with independent-particle optics (17 atoms, 324 k-points, 198 bands, k·p interpolation between the k-points): 2.1 min on 4 vCPUs (AMD EPYC)."]}}